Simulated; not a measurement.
{"material": "La₃Se₄ on In₂AsP(001)", "family": "metallic compounds on III–V and II–VI semiconductors", "design": {"semiconductor": "In2AsP", "face": "(001)", "contact": "La3Se4"}, "name": "La₃Se₄ on In₂AsP(001)", "semiconductor": "In2AsP", "semiconductor_face": "(001)", "contact": "La3Se4", "contact_structure": "relaxed from COD 1537932", "contact_space_group": "I-43d", "spin": "none, so any magnetic order is left out", "terminating_element": null, "segregated_element": null, "method": "Periodic cells of alternating semiconductor and contact, each with two interfaces and its own orientation of the contact, which takes the strain. The learned potential PET-MAD chose each cell's endings and arrangement. Our DFT code then relaxed all but the semiconductor's middle in r²SCAN (PAW, 480 eV). A barrier joins r²SCAN's Fermi level to the bulk's HSE06 band edges through the electrostatic potential in that middle, with spin–orbit coupling in the valence edge. It and the interface energy are means of the cell's two interfaces. The interface energy is against the bulk semiconductor and the strained contact, whose strain energy is the learned potential's, at the chemical potentials given, which are in the middle of any range that is left free, and against the pure element for any added atoms. That with no reservoir has each cell at the potentials that favour it least, of those that the two crystals allow with the difference between the two mixed elements held as given. A relaxation has settled once its forces are under 0.12 eV/Å and the next step promises under 0.03 eV, or once they are under 0.35 eV/Å and two steps have gained under 0.03 eV.", "check_against_measurements": {"summary": "This method failed its comparison with measurements on such contacts. Against 47 published barriers of cleanly laid contacts on III–V crystals, nearly all pure metals and two on an antimony-covered face, it was 0.30 eV off (root mean square), and 0.19 eV too low on average. The difference between two contacts on one crystal was 0.22 eV off, which is worse than the 0.17 eV of predicting none, though the difference between two semiconductors under one metal did beat that. These compounds, the ordered alloys and interface energies are unchecked. So these values are this method's, and aren't known to be a real contact's.", "properties": {}}, "notes": ["arsenic's chemical potential is against its layers as r²SCAN relaxed them, which lie much further apart than in grey arsenic", "every interface is clean and at 0 K; the search lets the outer 3 to 4 Å of each crystal mix, which for a reactive metal can take up most or all of the contact, as that may be only 11 Å thick", "the search is short and can miss the lowest arrangement, and the barriers have no image lowering or band bending", "the k-mesh is shifted to leave out the zone's centre, so states at a band's very edge aren't sampled; a negative barrier means that the Fermi level lies in the band, and its size is rough", "VASP supplied the band edges' small steps from the k-mesh to the true extrema, and the spin–orbit shift", "the two mixed elements' chemical potentials differ as the energies of formation of InAs and InP do, or as nearly as the contact allows", "In₂AsP is an ordered crystal, which stands for the alloy with equal parts"], "caution": "Some of these results are doubtful; see the notes after them.", "electron_barrier_eV": -0.25, "hole_barrier_eV": 1.0, "hse06_band_gap_eV": 0.75, "interface_energy_J_per_m2": 0.46, "interface_energy_with_no_reservoir_J_per_m2": 1.12, "values_are": "means over the cells", "cells_without_a_result": 0, "barrier_standard_error_eV": 0.09, "barrier_standard_error_is": "from the difference between a cell's two interfaces", "chemical_potentials_against_the_elements_eV": {"In": -0.37, "As": -0.39, "P": -0.37, "La": -2.69, "Se": -2.02}, "cells": [{"contact_face": "(100)", "contact_strains_percent": [4.3, 4.3], "area_angstrom2": 90.2, "formula": "As25In44La22P20Se27", "electron_barrier_eV": -0.29, "hole_barrier_eV": 1.04, "interface_energy_J_per_m2": 0.44, "rough_electron_barriers_at_the_semiconductors_upper_and_lower_faces_from_the_field_in_its_middle_eV": [-0.39, -0.19], "k_mesh": [4, 4, 1], "largest_force_eV_per_angstrom": 0.081, "relaxation_settled": true, "thickest_mixed_layer_angstrom": 0.0, "contact_atoms": 49, "contact_atoms_over_3.6_angstrom_from_the_semiconductors": 33, "structure_from_the_learned_potential": {"lattice_angstrom": [[-8.495, 4.248, 0.0], [-4.247, -8.496, 0.0], [-4.21, -0.515, 42.964]], "species": ["Se", "La", "Se", "Se", "La", "La", "Se", "Se", "Se", "Se", "La", "In", "In", "In", "In", "As", "As", "As", "As", "As", "In", "In", "In", "In", "In", "P", "P", "P", "P", "P", "In", "In", "In", "In", "In", "As", "As", "As", "As", "As", "In", "In", "In", "In", "In", "P", "P", "P", "P", "P", "In", "In", "In", "In", "In", "As", "As", "As", "As", "As", "In", "In", "In", "In", "In", "P", "P", "P", "P", "P", "In", "In", "In", "In", "In", "As", "As", "As", "As", "As", "In", "In", "In", "In", "In", "P", "P", "P", "P", "P", "In", "In", "In", "In", "In", "As", "As", "As", "As", "As", "La", "La", "La", "La", "Se", "Se", "Se", "Se", "La", "La", "Se", "Se", "La", "Se", "Se", "La", "La", "Se", "Se", "La", "Se", "Se", "La", "La", "Se", "Se", "La", "Se", "Se", "La", "La", "Se", "Se", "La", "Se", "Se", "La", "La"], "cartesian_positions_angstrom": [[-4.539, -1.181, -16.203], [-6.267, -3.724, -15.545], [-3.85, -5.898, -15.196], [-8.827, -1.847, -15.276], [-10.744, -4.278, -14.364], [-1.789, -3.59, -14.165], [-8.182, -6.072, -15.896], [-1.246, -0.544, -13.946], [-7.089, 1.22, -13.88], [-4.569, -2.813, -13.272], [-4.272, 0.122, -13.126], [-8.209, -3.981, -12.214], [-4.334, -4.876, -11.564], [-8.114, -1.0, -11.736], [-4.541, -7.713, -11.627], [-10.625, -4.268, -10.754], [-10.429, 0.053, -10.645], [-5.993, -0.015, -10.539], [-2.514, 0.044, -10.521], [-6.482, -4.248, -10.241], [-6.378, 2.123, -9.038], [-10.584, -2.15, -9.042], [-6.418, -6.456, -8.861], [-6.334, -2.023, -8.89], [-2.122, -2.083, -8.998], [-8.495, -6.372, -7.501], [-8.495, -2.124, -7.501], [-4.247, -6.372, -7.501], [-4.247, -2.124, -7.501], [-8.495, 2.124, -7.501], [-8.495, -4.248, -6.048], [-8.495, 0.0, -6.048], [-4.247, -4.248, -6.048], [-4.247, 0.0, -6.048], [0.0, 0.0, -6.048], [-10.618, -4.248, -4.501], [-10.618, 0.0, -4.501], [-6.371, -4.248, -4.501], [-6.371, 0.0, -4.501], [-2.124, 0.0, -4.501], [-6.371, 2.124, -2.952], [-10.618, -2.124, -2.952], [-6.371, -6.372, -2.952], [-6.371, -2.124, -2.952], [-2.124, -2.124, -2.952], [-8.495, -6.372, -1.5], [-8.495, -2.124, -1.5], [-4.247, -6.372, -1.5], [-4.247, -2.124, -1.5], [-8.495, 2.124, -1.5], [-8.495, -4.248, -0.047], [-8.495, 0.0, -0.047], [-4.247, -4.248, -0.047], [-4.247, 0.0, -0.047], [0.0, 0.0, -0.047], [-10.618, -4.248, 1.5], [-10.618, 0.0, 1.5], [-6.371, -4.248, 1.5], [-6.371, 0.0, 1.5], [-2.124, 0.0, 1.5], [-6.371, 2.124, 3.048], [-10.618, -2.124, 3.048], [-6.371, -6.372, 3.048], [-6.371, -2.124, 3.048], [-2.124, -2.124, 3.048], [-8.495, -6.372, 4.501], [-8.495, -2.124, 4.501], [-4.247, -6.372, 4.501], [-4.247, -2.124, 4.501], [-8.495, 2.124, 4.501], [-8.495, -4.248, 5.954], [-8.495, 0.0, 5.954], [-4.247, -4.248, 5.954], [-4.247, 0.0, 5.954], [0.0, 0.0, 5.954], [-10.618, -4.248, 7.501], [-10.618, 0.0, 7.501], [-6.371, -4.248, 7.501], [-6.371, 0.0, 7.501], [-2.124, 0.0, 7.501], [-6.473, 2.115, 9.027], [-10.522, -2.114, 9.026], [-6.377, -6.371, 8.966], [-6.289, -2.106, 9.104], [-2.205, -2.141, 9.103], [-4.27, 2.076, 10.347], [-4.234, -6.338, 10.342], [-8.434, -2.05, 10.522], [-8.559, 2.04, 10.526], [-4.245, -2.131, 10.753], [-8.361, -4.322, 11.714], [-0.142, 0.064, 11.717], [-4.289, 0.234, 12.054], [-4.216, -4.496, 12.049], [-8.502, -0.004, 12.13], [-10.624, -4.249, 13.017], [-6.45, -4.301, 13.555], [-2.05, 0.034, 13.559], [-6.489, -0.0, 13.938], [-10.512, -0.018, 13.937], [-4.251, -2.134, 14.289], [-8.032, 2.766, 14.818], [-8.955, -2.785, 14.818], [-6.366, -6.378, 15.883], [-11.834, -2.904, 16.088], [-9.4, -5.619, 16.084], [-3.077, -0.75, 16.802], [-5.412, -3.523, 16.807], [-2.581, -4.398, 17.277], [-5.904, 0.138, 17.284], [-8.392, 1.834, 17.91], [-8.588, -1.847, 17.888], [-10.617, -4.259, 18.52], [-8.141, -6.217, 19.138], [-4.598, -6.559, 19.13], [-2.121, -0.484, 19.567], [-6.386, -3.767, 19.567], [-5.513, -0.805, 20.188], [-2.981, -3.452, 20.171], [-8.493, 0.007, 20.629], [-9.248, -2.973, 21.177], [-7.72, 2.943, 21.238], [-4.873, 1.939, 21.865], [-3.598, -6.199, 21.842], [-2.34, 0.261, 22.491], [-6.138, -4.532, 22.48], [-4.231, -2.143, 22.983], [-10.279, 0.203, 23.39], [-6.657, -0.208, 23.443], [-8.367, -2.719, 24.046], [-8.56, 2.672, 24.134], [-11.789, -2.968, 24.612], [-9.376, -5.569, 24.678], [-6.353, -6.413, 25.216], [-2.861, -1.019, 25.666], [-5.635, -3.414, 25.742], [-2.733, -4.398, 26.275], [-5.781, 0.104, 26.35]]}, "structure_relaxed_in_r2scan": {"lattice_angstrom": [[-8.495, 4.248, 0.0], [-4.247, -8.496, 0.0], [-4.23, -0.566, 42.942]], "species": ["Se", "La", "Se", "Se", "La", "La", "Se", "Se", "Se", "Se", "La", "In", "In", "In", "In", "As", "As", "As", "As", "As", "In", "In", "In", "In", "In", "P", "P", "P", "P", "P", "In", "In", "In", "In", "In", "As", "As", "As", "As", "As", "In", "In", "In", "In", "In", "P", "P", "P", "P", "P", "In", "In", "In", "In", "In", "As", "As", "As", "As", "As", "In", "In", "In", "In", "In", "P", "P", "P", "P", "P", "In", "In", "In", "In", "In", "As", "As", "As", "As", "As", "In", "In", "In", "In", "In", "P", "P", "P", "P", "P", "In", "In", "In", "In", "In", "As", "As", "As", "As", "As", "La", "La", "La", "La", "Se", "Se", "Se", "Se", "La", "La", "Se", "Se", "La", "Se", "Se", "La", "La", "Se", "Se", "La", "Se", "Se", "La", "La", "Se", "Se", "La", "Se", "Se", "La", "La", "Se", "Se", "La", "Se", "Se", "La", "La"], "cartesian_positions_angstrom": [[-4.532, -1.099, -16.209], [-6.256, -3.651, -15.562], [-3.82, -5.84, -15.2], [-8.808, -1.793, -15.258], [-10.713, -4.248, -14.392], [-1.772, -3.542, -14.15], [-8.18, -5.99, -15.924], [-1.256, -0.488, -13.959], [-7.087, 1.291, -13.898], [-4.576, -2.803, -13.253], [-4.294, 0.137, -13.092], [-8.213, -4.042, -12.234], [-4.322, -4.923, -11.577], [-8.171, -1.133, -11.708], [-4.494, -7.758, -11.616], [-10.579, -4.284, -10.715], [-10.424, 0.056, -10.667], [-6.06, -0.045, -10.57], [-2.487, 0.03, -10.525], [-6.474, -4.274, -10.258], [-6.384, 2.091, -9.047], [-10.588, -2.148, -9.034], [-6.422, -6.467, -8.866], [-6.324, -2.05, -8.9], [-2.12, -2.09, -9.0], [-8.495, -6.372, -7.501], [-8.495, -2.124, -7.501], [-4.247, -6.372, -7.501], [-4.247, -2.124, -7.501], [-8.495, 2.124, -7.501], [-8.495, -4.248, -6.048], [-8.495, 0.0, -6.048], [-4.247, -4.248, -6.048], [-4.247, 0.0, -6.048], [0.0, 0.0, -6.048], [-10.618, -4.248, -4.501], [-10.618, 0.0, -4.501], [-6.371, -4.248, -4.501], [-6.371, 0.0, -4.501], [-2.124, 0.0, -4.501], [-6.371, 2.124, -2.952], [-10.618, -2.124, -2.952], [-6.371, -6.372, -2.952], [-6.371, -2.124, -2.952], [-2.124, -2.124, -2.952], [-8.495, -6.372, -1.5], [-8.495, -2.124, -1.5], [-4.247, -6.372, -1.5], [-4.247, -2.124, -1.5], [-8.495, 2.124, -1.5], [-8.495, -4.248, -0.047], [-8.495, 0.0, -0.047], [-4.247, -4.248, -0.047], [-4.247, 0.0, -0.047], [0.0, 0.0, -0.047], [-10.618, -4.248, 1.5], [-10.618, 0.0, 1.5], [-6.371, -4.248, 1.5], [-6.371, 0.0, 1.5], [-2.124, 0.0, 1.5], [-6.371, 2.124, 3.048], [-10.618, -2.124, 3.048], [-6.371, -6.372, 3.048], [-6.371, -2.124, 3.048], [-2.124, -2.124, 3.048], [-8.495, -6.372, 4.501], [-8.495, -2.124, 4.501], [-4.247, -6.372, 4.501], [-4.247, -2.124, 4.501], [-8.495, 2.124, 4.501], [-8.495, -4.248, 5.954], [-8.495, 0.0, 5.954], [-4.247, -4.248, 5.954], [-4.247, 0.0, 5.954], [0.0, 0.0, 5.954], [-10.618, -4.248, 7.501], [-10.618, 0.0, 7.501], [-6.371, -4.248, 7.501], [-6.371, 0.0, 7.501], [-2.124, 0.0, 7.501], [-6.475, 2.114, 9.033], [-10.517, -2.114, 9.033], [-6.372, -6.372, 8.979], [-6.298, -2.109, 9.114], [-2.201, -2.139, 9.114], [-4.272, 2.074, 10.355], [-4.225, -6.324, 10.355], [-8.44, -2.046, 10.538], [-8.553, 2.045, 10.537], [-4.25, -2.124, 10.731], [-8.376, -4.326, 11.729], [-0.123, 0.075, 11.73], [-4.318, 0.231, 12.072], [-4.182, -4.48, 12.07], [-8.498, 0.0, 12.168], [-10.62, -4.25, 13.053], [-6.446, -4.285, 13.544], [-2.053, 0.032, 13.545], [-6.52, -0.028, 14.025], [-10.473, 0.026, 14.025], [-4.25, -2.126, 14.287], [-8.07, 2.712, 14.819], [-8.919, -2.714, 14.816], [-6.371, -6.376, 15.798], [-11.835, -2.872, 16.081], [-9.398, -5.63, 16.085], [-3.072, -0.747, 16.805], [-5.428, -3.506, 16.802], [-2.565, -4.355, 17.188], [-5.934, 0.103, 17.193], [-8.418, 1.851, 17.896], [-8.569, -1.849, 17.882], [-10.618, -4.252, 18.522], [-8.166, -6.208, 19.172], [-4.586, -6.553, 19.16], [-2.1, -0.469, 19.569], [-6.407, -3.781, 19.562], [-5.522, -0.834, 20.175], [-2.983, -3.417, 20.154], [-8.496, 0.009, 20.606], [-9.248, -2.97, 21.175], [-7.726, 2.958, 21.213], [-4.93, 1.856, 21.875], [-3.549, -6.102, 21.848], [-2.35, 0.294, 22.488], [-6.128, -4.556, 22.477], [-4.247, -2.133, 22.958], [-10.256, 0.245, 23.372], [-6.705, -0.215, 23.431], [-8.297, -2.758, 24.025], [-8.65, 2.736, 24.079], [-11.801, -2.948, 24.595], [-9.385, -5.57, 24.665], [-6.362, -6.407, 25.154], [-2.906, -1.029, 25.652], [-5.659, -3.408, 25.75], [-2.764, -4.395, 26.226], [-5.793, 0.13, 26.314]]}}, {"contact_face": "(100)", "contact_strains_percent": [4.3, 4.3], "area_angstrom2": 90.2, "formula": "As26In44La22P20Se27", "electron_barrier_eV": -0.22, "hole_barrier_eV": 0.98, "interface_energy_J_per_m2": 0.52, "k_mesh": [4, 4, 1], "largest_force_eV_per_angstrom": 0.106, "relaxation_settled": true, "thickest_mixed_layer_angstrom": 0.6, "contact_atoms": 49, "contact_atoms_over_3.6_angstrom_from_the_semiconductors": 36, "structure_from_the_learned_potential": {"lattice_angstrom": [[-8.495, 4.248, 0.0], [-4.247, -8.496, 0.0], [1.048, 2.767, 43.219]], "species": ["Se", "La", "Se", "Se", "La", "Se", "La", "Se", "Se", "La", "Se", "In", "In", "In", "In", "As", "As", "As", "As", "As", "In", "In", "In", "In", "In", "P", "P", "P", "P", "P", "In", "In", "In", "In", "In", "As", "As", "As", "As", "As", "In", "In", "In", "In", "In", "P", "P", "P", "P", "P", "In", "In", "In", "In", "In", "As", "As", "As", "As", "As", "In", "In", "In", "In", "In", "P", "P", "P", "P", "P", "In", "In", "In", "In", "In", "As", "As", "As", "As", "As", "In", "In", "In", "In", "In", "P", "P", "P", "P", "P", "In", "In", "In", "In", "In", "As", "As", "As", "As", "As", "La", "As", "La", "La", "Se", "Se", "La", "Se", "Se", "La", "La", "Se", "Se", "La", "Se", "Se", "La", "La", "Se", "Se", "La", "Se", "Se", "La", "La", "Se", "Se", "La", "Se", "Se", "La", "La", "Se", "Se", "La", "Se", "Se", "La", "La"], "cartesian_positions_angstrom": [[-5.724, -5.353, -16.232], [-11.744, -2.891, -15.597], [-9.617, -0.516, -15.172], [-9.305, -4.733, -15.866], [-7.018, 0.615, -13.86], [-0.415, -1.18, -14.233], [-3.288, -2.785, -14.248], [-6.278, -2.324, -14.133], [-3.994, 0.59, -13.926], [-7.255, -5.036, -13.353], [-4.328, -5.858, -13.116], [-8.962, -1.946, -12.054], [-12.729, -4.131, -11.808], [-4.275, -0.911, -11.59], [-4.275, -3.831, -11.156], [-10.353, -4.324, -10.77], [-6.601, 0.008, -10.736], [-2.151, 0.067, -10.394], [-10.33, 0.019, -10.492], [-6.731, -4.211, -10.466], [-6.371, 2.114, -9.036], [-10.614, -2.188, -8.985], [-6.382, -6.28, -8.881], [-6.428, -2.026, -8.952], [-2.07, -2.119, -8.885], [-8.495, -6.372, -7.501], [-8.495, -2.124, -7.501], [-4.247, -6.372, -7.501], [-4.247, -2.124, -7.501], [-8.495, 2.124, -7.501], [-8.495, -4.248, -6.048], [-8.495, 0.0, -6.048], [-4.247, -4.248, -6.048], [-4.247, 0.0, -6.048], [0.0, 0.0, -6.048], [-10.618, -4.248, -4.501], [-10.618, 0.0, -4.501], [-6.371, -4.248, -4.501], [-6.371, 0.0, -4.501], [-2.124, 0.0, -4.501], [-6.371, 2.124, -2.952], [-10.618, -2.124, -2.952], [-6.371, -6.372, -2.952], [-6.371, -2.124, -2.952], [-2.124, -2.124, -2.952], [-8.495, -6.372, -1.5], [-8.495, -2.124, -1.5], [-4.247, -6.372, -1.5], [-4.247, -2.124, -1.5], [-8.495, 2.124, -1.5], [-8.495, -4.248, -0.047], [-8.495, 0.0, -0.047], [-4.247, -4.248, -0.047], [-4.247, 0.0, -0.047], [0.0, 0.0, -0.047], [-10.618, -4.248, 1.5], [-10.618, 0.0, 1.5], [-6.371, -4.248, 1.5], [-6.371, 0.0, 1.5], [-2.124, 0.0, 1.5], [-6.371, 2.124, 3.048], [-10.618, -2.124, 3.048], [-6.371, -6.372, 3.048], [-6.371, -2.124, 3.048], [-2.124, -2.124, 3.048], [-8.495, -6.372, 4.501], [-8.495, -2.124, 4.501], [-4.247, -6.372, 4.501], [-4.247, -2.124, 4.501], [-8.495, 2.124, 4.501], [-8.495, -4.248, 5.954], [-8.495, 0.0, 5.954], [-4.247, -4.248, 5.954], [-4.247, 0.0, 5.954], [0.0, 0.0, 5.954], [-10.618, -4.248, 7.501], [-10.618, 0.0, 7.501], [-6.371, -4.248, 7.501], [-6.371, 0.0, 7.501], [-2.124, 0.0, 7.501], [-6.316, 2.132, 9.054], [-10.668, -2.12, 9.05], [-6.407, -6.373, 9.046], [-6.38, -2.125, 9.001], [-2.111, -2.13, 9.028], [-8.459, 2.177, 10.442], [-4.276, -2.226, 10.46], [-8.483, -2.058, 10.459], [-4.317, -6.421, 10.508], [-8.467, -6.362, 10.642], [-8.514, 0.104, 11.864], [-4.18, -0.174, 11.9], [-8.54, -4.082, 11.949], [-4.293, -4.34, 11.948], [-0.022, -0.029, 11.983], [-10.613, -0.1, 13.341], [-6.36, 0.125, 13.544], [-10.65, -4.343, 13.618], [-2.104, -0.072, 13.645], [-6.427, -4.172, 13.84], [-4.232, 2.061, 14.463], [-6.304, -1.895, 14.904], [-9.397, -1.991, 15.22], [-3.299, -2.556, 15.297], [-3.634, -5.598, 16.332], [-9.07, 0.95, 16.365], [-8.476, 4.077, 15.897], [-2.91, 0.65, 16.97], [-9.874, -5.379, 16.993], [-6.354, 0.079, 17.402], [-6.292, -4.917, 17.612], [-8.252, -2.277, 18.272], [-4.506, -2.487, 18.282], [-10.607, -0.215, 18.859], [-4.109, -6.869, 19.432], [-8.741, 2.308, 19.436], [-10.207, -4.463, 19.808], [-2.644, -0.209, 19.828], [-5.629, 0.65, 20.381], [-7.226, -5.365, 20.459], [-6.423, -2.33, 20.915], [-3.429, -3.137, 21.523], [-9.403, -1.566, 21.554], [-4.429, -5.956, 22.186], [-8.364, 1.284, 22.118], [-10.947, -4.655, 22.771], [-1.866, 0.011, 22.761], [-4.283, 1.956, 23.15], [-6.155, -0.482, 23.633], [-6.663, -4.094, 23.632], [-3.64, -2.109, 24.293], [-9.165, -2.424, 24.424], [-3.568, -5.823, 25.152], [-9.354, 0.943, 24.927], [-8.434, 3.924, 25.42], [-9.678, -5.2, 26.044], [-2.803, 0.596, 26.038], [-6.481, 0.339, 26.494], [-6.488, -4.917, 26.467]]}, "structure_relaxed_in_r2scan": {"lattice_angstrom": [[-8.495, 4.248, 0.0], [-4.247, -8.496, 0.0], [1.072, 2.778, 43.28]], "species": ["Se", "La", "Se", "Se", "La", "Se", "La", "Se", "Se", "La", "Se", "In", "In", "In", "In", "As", "As", "As", "As", "As", "In", "In", "In", "In", "In", "P", "P", "P", "P", "P", "In", "In", "In", "In", "In", "As", "As", "As", "As", "As", "In", "In", "In", "In", "In", "P", "P", "P", "P", "P", "In", "In", "In", "In", "In", "As", "As", "As", "As", "As", "In", "In", "In", "In", "In", "P", "P", "P", "P", "P", "In", "In", "In", "In", "In", "As", "As", "As", "As", "As", "In", "In", "In", "In", "In", "P", "P", "P", "P", "P", "In", "In", "In", "In", "In", "As", "As", "As", "As", "As", "La", "As", "La", "La", "Se", "Se", "La", "Se", "Se", "La", "La", "Se", "Se", "La", "Se", "Se", "La", "La", "Se", "Se", "La", "Se", "Se", "La", "La", "Se", "Se", "La", "Se", "Se", "La", "La", "Se", "Se", "La", "Se", "Se", "La", "La"], "cartesian_positions_angstrom": [[-5.696, -5.344, -16.278], [-11.751, -2.888, -15.597], [-9.636, -0.47, -15.182], [-9.307, -4.732, -15.862], [-6.955, 0.644, -13.976], [-0.311, -1.184, -14.19], [-3.201, -2.489, -14.385], [-6.241, -2.265, -14.173], [-3.902, 0.643, -13.982], [-7.152, -5.009, -13.465], [-4.33, -6.04, -13.088], [-8.827, -1.957, -11.987], [-12.709, -4.177, -11.769], [-4.264, -0.845, -11.646], [-4.204, -3.829, -11.412], [-10.339, -4.313, -10.7], [-6.611, 0.002, -10.758], [-2.146, 0.029, -10.362], [-10.323, -0.012, -10.49], [-6.646, -4.201, -10.534], [-6.372, 2.106, -9.041], [-10.635, -2.19, -8.985], [-6.378, -6.271, -8.916], [-6.414, -2.053, -8.972], [-2.076, -2.166, -8.895], [-8.495, -6.372, -7.501], [-8.495, -2.124, -7.501], [-4.247, -6.372, -7.501], [-4.247, -2.124, -7.501], [-8.495, 2.124, -7.501], [-8.495, -4.248, -6.048], [-8.495, 0.0, -6.048], [-4.247, -4.248, -6.048], [-4.247, 0.0, -6.048], [0.0, 0.0, -6.048], [-10.618, -4.248, -4.501], [-10.618, 0.0, -4.501], [-6.371, -4.248, -4.501], [-6.371, 0.0, -4.501], [-2.124, 0.0, -4.501], [-6.371, 2.124, -2.952], [-10.618, -2.124, -2.952], [-6.371, -6.372, -2.952], [-6.371, -2.124, -2.952], [-2.124, -2.124, -2.952], [-8.495, -6.372, -1.5], [-8.495, -2.124, -1.5], [-4.247, -6.372, -1.5], [-4.247, -2.124, -1.5], [-8.495, 2.124, -1.5], [-8.495, -4.248, -0.047], [-8.495, 0.0, -0.047], [-4.247, -4.248, -0.047], [-4.247, 0.0, -0.047], [0.0, 0.0, -0.047], [-10.618, -4.248, 1.5], [-10.618, 0.0, 1.5], [-6.371, -4.248, 1.5], [-6.371, 0.0, 1.5], [-2.124, 0.0, 1.5], [-6.371, 2.124, 3.048], [-10.618, -2.124, 3.048], [-6.371, -6.372, 3.048], [-6.371, -2.124, 3.048], [-2.124, -2.124, 3.048], [-8.495, -6.372, 4.501], [-8.495, -2.124, 4.501], [-4.247, -6.372, 4.501], [-4.247, -2.124, 4.501], [-8.495, 2.124, 4.501], [-8.495, -4.248, 5.954], [-8.495, 0.0, 5.954], [-4.247, -4.248, 5.954], [-4.247, 0.0, 5.954], [0.0, 0.0, 5.954], [-10.618, -4.248, 7.501], [-10.618, 0.0, 7.501], [-6.371, -4.248, 7.501], [-6.371, 0.0, 7.501], [-2.124, 0.0, 7.501], [-6.326, 2.132, 9.052], [-10.683, -2.13, 9.068], [-6.407, -6.376, 9.047], [-6.37, -2.13, 9.025], [-2.158, -2.133, 9.046], [-8.485, 2.196, 10.427], [-4.29, -2.329, 10.502], [-8.501, -2.152, 10.444], [-4.33, -6.447, 10.526], [-8.475, -6.376, 10.568], [-8.652, 0.053, 11.742], [-4.231, -0.189, 11.819], [-8.461, -4.171, 12.012], [-4.49, -4.443, 12.11], [-0.012, -0.037, 12.04], [-10.673, -0.143, 13.315], [-6.444, 0.38, 13.235], [-10.582, -4.208, 13.649], [-2.172, -0.156, 13.623], [-6.557, -4.324, 13.932], [-4.345, 1.908, 14.61], [-5.948, -0.828, 15.247], [-8.992, -1.772, 15.049], [-3.427, -2.551, 15.212], [-3.515, -5.562, 16.341], [-9.166, 1.127, 16.368], [-8.436, 4.188, 15.732], [-2.68, 0.76, 17.076], [-9.884, -5.266, 17.106], [-6.601, 0.45, 17.803], [-6.196, -4.898, 17.56], [-8.251, -2.182, 18.272], [-4.482, -2.426, 18.306], [-10.625, -0.173, 18.87], [-4.063, -6.778, 19.552], [-8.626, 2.24, 19.558], [-10.131, -4.299, 19.909], [-2.531, -0.191, 19.867], [-5.431, 0.676, 20.594], [-7.187, -5.277, 20.438], [-6.367, -2.316, 21.0], [-3.364, -3.053, 21.573], [-9.385, -1.572, 21.603], [-4.519, -5.783, 22.284], [-8.172, 1.184, 22.242], [-10.863, -4.728, 22.844], [-1.72, 0.091, 22.766], [-4.202, 1.894, 23.279], [-6.121, -0.571, 23.725], [-6.718, -4.036, 23.626], [-3.487, -1.94, 24.34], [-9.213, -2.494, 24.465], [-3.586, -5.854, 25.231], [-9.34, 0.877, 24.974], [-8.426, 3.89, 25.364], [-9.661, -5.201, 26.138], [-2.872, 0.64, 25.973], [-6.503, 0.368, 26.521], [-6.462, -4.903, 26.453]]}}, {"contact_face": "(110)", "contact_strains_percent": [-1.0, -6.7], "area_angstrom2": 108.3, "formula": "As30In54La24P29Se26", "electron_barrier_eV": -0.24, "hole_barrier_eV": 0.99, "interface_energy_J_per_m2": 0.44, "rough_electron_barriers_at_the_semiconductors_upper_and_lower_faces_from_the_field_in_its_middle_eV": [-0.51, 0.03], "k_mesh": [4, 2, 1], "largest_force_eV_per_angstrom": 0.112, "relaxation_settled": true, "thickest_mixed_layer_angstrom": 0.0, "contact_atoms": 50, "contact_atoms_over_3.6_angstrom_from_the_semiconductors": 34, "structure_from_the_learned_potential": {"lattice_angstrom": [[0.0, 8.496, 0.0], [-12.742, 0.0, 0.0], [-5.382, 3.061, 41.311]], "species": ["Se", "Se", "Se", "Se", "Se", "Se", "La", "La", "La", "La", "Se", "La", "La", "Se", "P", "P", "P", "P", "P", "In", "In", "In", "In", "In", "In", "As", "As", "As", "As", "As", "As", "In", "In", "In", "In", "In", "In", "P", "P", "P", "P", "P", "P", "In", "In", "In", "In", "In", "In", "As", "As", "As", "As", "As", "As", "In", "In", "In", "In", "In", "In", "P", "P", "P", "P", "P", "P", "In", "In", "In", "In", "In", "In", "As", "As", "As", "As", "As", "As", "In", "In", "In", "In", "In", "In", "P", "P", "P", "P", "P", "P", "In", "In", "In", "In", "In", "In", "As", "As", "As", "As", "As", "As", "In", "In", "In", "In", "In", "In", "P", "P", "P", "P", "P", "P", "In", "In", "In", "In", "In", "In", "As", "As", "As", "As", "As", "As", "La", "La", "La", "La", "La", "La", "Se", "Se", "Se", "Se", "Se", "Se", "Se", "Se", "La", "La", "La", "La", "La", "La", "Se", "Se", "Se", "Se", "Se", "Se", "Se", "Se", "La", "La", "La", "La", "La", "La", "Se", "Se"], "cartesian_positions_angstrom": [[-4.387, 6.634, -17.422], [-10.757, 2.539, -17.302], [-1.117, 4.546, -17.282], [-7.544, 0.306, -17.014], [-5.372, 3.566, -16.677], [-11.66, 7.785, -16.524], [-4.633, 0.844, -15.999], [-0.7, 1.874, -15.803], [-6.82, 5.946, -15.499], [-10.89, 5.115, -15.46], [-2.103, 8.011, -15.431], [-2.808, 5.241, -14.886], [-9.731, 0.864, -14.832], [-8.377, 3.482, -14.509], [-3.64, 2.385, -13.713], [-8.93, 6.816, -13.627], [-0.173, 5.955, -13.601], [-4.873, 6.593, -13.474], [-11.956, 1.991, -13.386], [-12.706, 8.206, -12.293], [-4.03, 0.218, -12.241], [-8.641, 4.668, -12.099], [-4.405, 4.304, -12.066], [-0.034, 4.038, -11.99], [-8.456, 8.158, -11.542], [-2.013, 8.466, -10.592], [-6.508, 4.31, -10.554], [-6.159, 0.128, -10.521], [-2.219, 4.216, -10.526], [-10.646, 4.224, -10.471], [-10.742, 8.434, -10.433], [-10.625, 6.318, -8.891], [-10.613, 2.099, -8.93], [-6.345, 6.432, -8.954], [-6.396, 2.198, -8.927], [-2.117, 6.355, -8.991], [-2.125, 2.09, -8.984], [-8.495, 6.372, -7.501], [-8.495, 2.124, -7.501], [-4.247, 6.372, -7.501], [-4.247, 2.124, -7.501], [0.0, 6.372, -7.501], [0.0, 2.124, -7.501], [-8.495, 8.496, -6.048], [-8.495, 4.248, -6.048], [-4.247, 8.496, -6.048], [-4.247, 4.248, -6.048], [0.0, 0.0, -6.048], [0.0, 4.248, -6.048], [-10.618, 8.496, -4.501], [-10.618, 4.248, -4.501], [-6.371, 8.496, -4.501], [-6.371, 4.248, -4.501], [-2.124, 8.496, -4.501], [-2.124, 4.248, -4.501], [-10.618, 6.372, -2.952], [-10.618, 2.124, -2.952], [-6.371, 6.372, -2.952], [-6.371, 2.124, -2.952], [-2.124, 6.372, -2.952], [-2.124, 2.124, -2.952], [-8.495, 6.372, -1.5], [-8.495, 2.124, -1.5], [-4.247, 6.372, -1.5], [-4.247, 2.124, -1.5], [0.0, 6.372, -1.5], [0.0, 2.124, -1.5], [-8.495, 8.496, -0.047], [-8.495, 4.248, -0.047], [-4.247, 8.496, -0.047], [-4.247, 4.248, -0.047], [0.0, 0.0, -0.047], [0.0, 4.248, -0.047], [-10.618, 8.496, 1.5], [-10.618, 4.248, 1.5], [-6.371, 8.496, 1.5], [-6.371, 4.248, 1.5], [-2.124, 8.496, 1.5], [-2.124, 4.248, 1.5], [-10.618, 6.372, 3.048], [-10.618, 2.124, 3.048], [-6.371, 6.372, 3.048], [-6.371, 2.124, 3.048], [-2.124, 6.372, 3.048], [-2.124, 2.124, 3.048], [-8.495, 6.372, 4.501], [-8.495, 2.124, 4.501], [-4.247, 6.372, 4.501], [-4.247, 2.124, 4.501], [0.0, 6.372, 4.501], [0.0, 2.124, 4.501], [-8.495, 8.496, 5.954], [-8.495, 4.248, 5.954], [-4.247, 8.496, 5.954], [-4.247, 4.248, 5.954], [0.0, 0.0, 5.954], [0.0, 4.248, 5.954], [-10.618, 8.496, 7.501], [-10.618, 4.248, 7.501], [-6.371, 8.496, 7.501], [-6.371, 4.248, 7.501], [-2.124, 8.496, 7.501], [-2.124, 4.248, 7.501], [-10.631, 6.381, 9.066], [-10.553, 2.119, 9.021], [-6.465, 6.38, 9.026], [-6.391, 2.113, 9.052], [-2.042, 6.383, 9.03], [-2.202, 2.114, 9.026], [-4.251, 6.394, 10.338], [-0.006, 2.142, 10.352], [-4.293, 2.122, 10.557], [-8.472, 2.008, 10.561], [-8.54, 6.393, 10.586], [-12.708, 6.44, 10.609], [-4.124, 8.39, 11.873], [-8.644, 4.19, 11.873], [-4.375, 4.391, 11.835], [-12.443, 0.202, 11.941], [-0.267, 4.172, 11.832], [-8.297, 8.435, 12.194], [-1.896, 0.252, 13.453], [-10.908, 3.904, 13.447], [-6.605, 4.262, 13.573], [-5.978, 8.272, 13.75], [-2.344, 4.334, 13.557], [-10.446, 0.183, 13.859], [-4.578, 2.305, 14.497], [-12.005, 6.305, 14.618], [-0.313, 2.003, 15.31], [-8.903, 2.75, 15.222], [-2.957, 6.892, 15.37], [-6.94, 6.185, 15.947], [-7.802, 0.368, 16.513], [-1.234, 4.593, 16.509], [-9.808, 5.611, 16.846], [-3.309, 1.304, 16.98], [-0.263, 7.856, 16.995], [-6.419, 3.464, 17.144], [-10.845, 2.527, 17.612], [-4.521, 6.71, 17.895], [-10.077, 8.28, 18.182], [-3.5, 3.964, 18.328], [-5.999, 0.829, 18.772], [-12.305, 5.023, 18.827], [-2.044, 8.274, 19.373], [-8.435, 3.999, 19.438], [-7.552, 6.744, 19.643], [-1.14, 2.491, 19.844], [-11.854, 7.631, 20.537], [-5.387, 3.397, 20.571], [-8.625, 1.288, 20.534], [-2.207, 5.556, 20.594], [-10.798, 4.547, 21.336], [-4.326, 0.38, 21.256], [-11.694, 1.824, 21.79], [-5.224, 6.154, 21.614], [-9.183, 7.145, 22.208], [-2.799, 2.878, 22.357], [-0.418, 6.07, 22.988], [-6.778, 1.872, 22.974], [-7.732, 4.618, 22.852], [-1.306, 0.318, 23.317]]}, "structure_relaxed_in_r2scan": {"lattice_angstrom": [[0.0, 8.496, 0.0], [-12.742, 0.0, 0.0], [-5.236, 2.855, 41.373]], "species": ["Se", "Se", "Se", "Se", "Se", "Se", "La", "La", "La", "La", "Se", "La", "La", "Se", "P", "P", "P", "P", "P", "In", "In", "In", "In", "In", "In", "As", "As", "As", "As", "As", "As", "In", "In", "In", "In", "In", "In", "P", "P", "P", "P", "P", "P", "In", "In", "In", "In", "In", "In", "As", "As", "As", "As", "As", "As", "In", "In", "In", "In", "In", "In", "P", "P", "P", "P", "P", "P", "In", "In", "In", "In", "In", "In", "As", "As", "As", "As", "As", "As", "In", "In", "In", "In", "In", "In", "P", "P", "P", "P", "P", "P", "In", "In", "In", "In", "In", "In", "As", "As", "As", "As", "As", "As", "In", "In", "In", "In", "In", "In", "P", "P", "P", "P", "P", "P", "In", "In", "In", "In", "In", "In", "As", "As", "As", "As", "As", "As", "La", "La", "La", "La", "La", "La", "Se", "Se", "Se", "Se", "Se", "Se", "Se", "Se", "La", "La", "La", "La", "La", "La", "Se", "Se", "Se", "Se", "Se", "Se", "Se", "Se", "La", "La", "La", "La", "La", "La", "Se", "Se"], "cartesian_positions_angstrom": [[-4.544, 6.669, -17.34], [-10.929, 2.584, -17.305], [-1.325, 4.6, -17.274], [-7.675, 0.315, -16.975], [-5.469, 3.503, -16.56], [-11.856, 7.85, -16.561], [-4.922, 0.76, -15.555], [-0.917, 1.969, -15.709], [-6.996, 5.942, -15.441], [-10.993, 5.203, -15.426], [-2.26, 8.074, -15.382], [-2.922, 5.301, -14.803], [-9.859, 0.895, -14.828], [-8.484, 3.507, -14.643], [-3.614, 2.452, -13.61], [-9.206, 6.774, -13.735], [-0.322, 6.026, -13.571], [-4.994, 6.709, -13.452], [-12.08, 2.016, -13.388], [-12.588, 8.213, -12.193], [-4.068, 0.263, -12.056], [-8.737, 4.799, -12.17], [-4.482, 4.346, -11.982], [-0.059, 4.077, -11.994], [-8.291, 8.934, -12.134], [-1.955, 8.481, -10.555], [-6.627, 4.274, -10.56], [-6.236, 0.06, -10.504], [-2.245, 4.244, -10.498], [-10.66, 4.206, -10.468], [-10.478, 8.392, -10.556], [-10.616, 6.357, -8.945], [-10.616, 2.002, -8.996], [-6.364, 6.412, -8.978], [-6.392, 2.126, -8.944], [-2.117, 6.373, -8.969], [-2.127, 2.1, -8.972], [-8.495, 6.372, -7.501], [-8.495, 2.124, -7.501], [-4.247, 6.372, -7.501], [-4.247, 2.124, -7.501], [0.0, 6.372, -7.501], [0.0, 2.124, -7.501], [-8.495, 8.496, -6.048], [-8.495, 4.248, -6.048], [-4.247, 8.496, -6.048], [-4.247, 4.248, -6.048], [0.0, 0.0, -6.048], [0.0, 4.248, -6.048], [-10.618, 8.496, -4.501], [-10.618, 4.248, -4.501], [-6.371, 8.496, -4.501], [-6.371, 4.248, -4.501], [-2.124, 8.496, -4.501], [-2.124, 4.248, -4.501], [-10.618, 6.372, -2.952], [-10.618, 2.124, -2.952], [-6.371, 6.372, -2.952], [-6.371, 2.124, -2.952], [-2.124, 6.372, -2.952], [-2.124, 2.124, -2.952], [-8.495, 6.372, -1.5], [-8.495, 2.124, -1.5], [-4.247, 6.372, -1.5], [-4.247, 2.124, -1.5], [0.0, 6.372, -1.5], [0.0, 2.124, -1.5], [-8.495, 8.496, -0.047], [-8.495, 4.248, -0.047], [-4.247, 8.496, -0.047], [-4.247, 4.248, -0.047], [0.0, 0.0, -0.047], [0.0, 4.248, -0.047], [-10.618, 8.496, 1.5], [-10.618, 4.248, 1.5], [-6.371, 8.496, 1.5], [-6.371, 4.248, 1.5], [-2.124, 8.496, 1.5], [-2.124, 4.248, 1.5], [-10.618, 6.372, 3.048], [-10.618, 2.124, 3.048], [-6.371, 6.372, 3.048], [-6.371, 2.124, 3.048], [-2.124, 6.372, 3.048], [-2.124, 2.124, 3.048], [-8.495, 6.372, 4.501], [-8.495, 2.124, 4.501], [-4.247, 6.372, 4.501], [-4.247, 2.124, 4.501], [0.0, 6.372, 4.501], [0.0, 2.124, 4.501], [-8.495, 8.496, 5.954], [-8.495, 4.248, 5.954], [-4.247, 8.496, 5.954], [-4.247, 4.248, 5.954], [0.0, 0.0, 5.954], [0.0, 4.248, 5.954], [-10.618, 8.496, 7.501], [-10.618, 4.248, 7.501], [-6.371, 8.496, 7.501], [-6.371, 4.248, 7.501], [-2.124, 8.496, 7.501], [-2.124, 4.248, 7.501], [-10.611, 6.38, 9.067], [-10.563, 2.116, 9.041], [-6.426, 6.379, 9.043], [-6.373, 2.115, 9.06], [-2.077, 6.382, 9.05], [-2.173, 2.114, 9.036], [-4.256, 6.449, 10.422], [0.001, 2.083, 10.4], [-4.263, 2.147, 10.531], [-8.473, 2.024, 10.548], [-8.513, 6.386, 10.583], [-12.711, 6.378, 10.57], [-4.262, 8.474, 11.968], [-8.531, 4.199, 11.91], [-4.267, 4.382, 11.858], [-12.609, 0.062, 11.959], [-0.147, 4.141, 11.87], [-8.353, 8.436, 12.167], [-2.022, 0.227, 13.548], [-10.742, 3.803, 13.488], [-6.45, 4.248, 13.566], [-6.189, 8.497, 13.8], [-2.2, 4.324, 13.556], [-10.556, 0.058, 13.77], [-4.341, 2.361, 14.62], [-11.869, 6.11, 14.822], [-0.007, 1.881, 15.143], [-8.565, 2.398, 15.043], [-2.767, 6.688, 15.58], [-6.727, 6.02, 15.998], [-7.823, 0.102, 16.66], [-1.122, 4.331, 16.526], [-9.74, 5.549, 16.973], [-3.385, 1.099, 17.159], [-0.204, 7.741, 17.117], [-6.418, 3.256, 17.172], [-10.659, 2.404, 17.493], [-4.508, 6.54, 18.107], [-10.098, 8.168, 18.344], [-3.457, 3.801, 18.374], [-5.985, 0.651, 18.84], [-12.278, 4.804, 18.863], [-2.053, 8.075, 19.491], [-8.409, 3.842, 19.423], [-7.58, 6.611, 19.808], [-1.041, 2.302, 19.888], [-11.864, 7.464, 20.69], [-5.42, 3.241, 20.596], [-8.685, 1.171, 20.658], [-2.195, 5.363, 20.735], [-10.763, 4.386, 21.371], [-4.341, 0.237, 21.381], [-11.681, 1.687, 21.936], [-5.23, 5.988, 21.684], [-9.2, 6.944, 22.374], [-2.806, 2.69, 22.386], [-0.428, 5.887, 23.185], [-6.797, 1.73, 23.079], [-7.68, 4.465, 22.921], [-1.303, 0.154, 23.356]]}}], "notes_on_the_results": {"notes": ["in cell 3 the two interfaces together are rich in the semiconductor's anions, as the search could choose among a face's endings and add atoms; a real contact with fewer to draw on could have another barrier", "at electron barriers under 0.10 eV the Fermi level is inside r²SCAN's own conduction band, whose electrons may hold the barrier up", "the search could add or remove atoms at the chemical potentials given, as if from a reservoir, and the interface energy includes what that gained; had the two crystals been their only source, with pure elements left over or the alloy's proportions shifted, the same cells would give 1.12 J/m², or less if those elements reacted in turn", "along (001) this ordered alloy is a stack of pure planes, and the search tried only three of each face's four endings, so which parent compound's layer meets the contact, and a surplus of up to a plane, may come from that limit or from only a slight preference"]}, "run_times": ["structure search with the learned potential PET-MAD, 4 runs (111 to 163 atoms): 672 to 910 s each on 16 vCPUs (AMD EPYC).", "r²SCAN relaxation in our DFT code, 3 runs (138 to 163 atoms): 205 to 1,467 s each on 16 vCPUs (AMD EPYC, Intel Xeon).", "r²SCAN single point in our DFT code (138 atoms): 485 s on 60 vCPUs (AMD EPYC).", "r²SCAN single point in our DFT code, 2 runs (139 to 163 atoms): 98 to 126 s each on 60 vCPUs (AMD EPYC)."]}